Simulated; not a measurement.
{"formula": "C4H6Mn2O6", "space_group": "P2_1/c", "property": "magnetic ground state among collinear orders", "method": {"name": "r²SCAN+U+rVV10 (U = 1.7 eV on Mn)", "program": "dft", "known_error": "On oxides and halides with a U in our tests, it told rightly whether a magnet has a net moment or is an antiferromagnet in 158 of 184, missed measured ordered moments by 0.3 μB on average, and gave an order to 10 of 11 that really have none. Its competing phases and elements may have used one too. Put on one zero, their energies agreed within 0.13 meV per atom in nine of ten, but about one magnetic run in fifty ended in another state."}, "notes": ["The moments are spins alone, and a site's is that within a sphere whose radius is about 0.4 of its atom's shortest bond.", "In our tests on oxides of divalent Mn or Ni, the gap in r²SCAN with a U was mostly too narrow, by up to 1.8 eV."], "caution": "Some of these results are doubtful; see the notes after them.", "values": {"magnetic_order": "antiferromagnetic", "kind_of_order_is_decided_in_this_method": true, "net_moment_μB_per_formula_unit": 0.0, "site_moments_μB": {"Mn": [4.25, -4.25]}, "list_of_orders": [{"order": "the ground state's order (spins opposed in none of the Mn–Mn pairs at 3.25 Å, none at 3.37 Å, all at 3.65 Å and none at 7.91 Å)", "energy_meV_per_magnetic_atom": -20}, {"order": "spins opposed in none of the Mn–Mn pairs at 3.25 Å, none at 3.37 Å, all at 3.65 Å and all at 7.91 Å", "energy_meV_per_magnetic_atom": -20}, {"order": "spins opposed in none of the Mn–Mn pairs at 3.25 Å, all at 3.37 Å, half at 3.65 Å and none at 7.91 Å", "energy_meV_per_magnetic_atom": -10.3}, {"order": "spins opposed in none of the Mn–Mn pairs at 3.25 Å, all at 3.37 Å, half at 3.65 Å and all at 7.91 Å", "energy_meV_per_magnetic_atom": -10.2}, {"order": "spins opposed in all of the Mn–Mn pairs at 3.25 Å, all at 3.37 Å, all at 3.65 Å and all at 7.91 Å", "energy_meV_per_magnetic_atom": -9.6}, {"order": "parallel spins", "energy_meV_per_magnetic_atom": 0}]}, "structure": {"cell": {"a": 7.911, "b": 7.407, "c": 5.836, "beta": 92.06}, "sites": [["Mn", "4e", 0.0267, 0.1017, 0.2571], ["H", "4e", 0.194, 0.6851, 0.9247], ["H", "4e", 0.4357, 0.6917, 0.55], ["H", "4e", 0.4926, 0.5297, 0.7585], ["C", "4e", 0.3009, 0.1414, 0.9113], ["C", "4e", 0.4816, 0.0762, 0.9154], ["O", "4e", 0.0746, 0.6596, 0.9097], ["O", "4e", 0.1842, 0.0263, 0.9448], ["O", "4e", 0.2736, 0.1945, 0.3725]], "relaxed_in": "r²SCAN+U+rVV10 (U = 1.7 eV on Mn)", "starting_structure": "a measured one from the Crystallography Open Database"}, "ground_state": {"method": "r²SCAN+U+rVV10", "program": "dft", "energy_above_hull_meV_per_atom": 76}, "notes_on_the_results": {"notes": ["By their coarse meshes of k-points, the list's energies can be several meV off.", "Spins are parallel out to 3.37 Å, and opposed in all of the Mn–Mn pairs at 3.65 Å and in all at 3.73 Å. The spins form (010) layers 1.5 to 2.2 Å apart, two up and two down.", "This is the lowest state found from 16 collinear starts. The list's distances and energies, per Mn, are from rougher runs with fewer k-points, on the structure relaxed from parallel spins. With the full k-points, and relaxed only where that promised a gain, this state lies 20 meV per Mn below parallel spins. Relaxing this order promised next to no gain, so its structure is the one to which the parallel start relaxed. The list leaves out further states, from −10.1 up."]}}